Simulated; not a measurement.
{"formula": "SrRh2Zn5", "space_group": "Immm", "property": "electric field gradients and quadrupole couplings", "method": {"name": "r²SCAN", "program": "dft", "known_error": "In our tests on 74 crystals, 83 quadrupole couplings of various elements lay typically 10% from the measured ones, and within 25% four times in five, though small ones can be far off."}, "notes": ["The gradients are for atoms at rest. Vzz is the tensor's principal value of largest size. A coupling is the size of eQVzz/h, for the isotope's tabulated quadrupole moment Q (Stone, IAEA, INDC(NDS)-0833, 2021). A site's number counts its element's sites in the structure's order."], "caution": "Some of these results are doubtful; see the notes after them.", "values": {"sites": {"Sr": {"Vzz_1e21_V_per_m2": 6.98, "asymmetry": 0.01, "isotope": "87Sr", "quadrupole_coupling_size_MHz": 51.5, "highest_NQR_line_MHz": 8.58}, "Rh": {"Vzz_1e21_V_per_m2": 1.66, "asymmetry": 0.97}, "Zn1": {"Vzz_1e21_V_per_m2": -12.0, "asymmetry": 0.05, "Vzz_axis": "along c (towards a neighbouring Rh)", "isotope": "67Zn", "quadrupole_coupling_size_MHz": 35.3, "highest_NQR_line_MHz": 10.6}, "Zn2": {"Vzz_1e21_V_per_m2": 6.34, "asymmetry": 0.37, "Vzz_axis": "along c", "isotope": "67Zn", "quadrupole_coupling_size_MHz": 18.7, "highest_NQR_line_MHz": 5.47}}}, "structure": {"cell": {"a": 4.094, "b": 7.286, "c": 9.991}, "sites": [["Sr", "2a", 0, 0, 0], ["Rh", "4j", 0.5, 0, 0.258], ["Zn", "2d", 0.5, 0, 0.5], ["Zn", "8l", 0, 0.1814, 0.332]], "relaxed_in": "r²SCAN", "starting_structure": "a calculated one from the Alexandria database"}, "ground_state": {"method": "r²SCAN", "program": "dft", "energy_above_hull_meV_per_atom": 73, "magnetic_order": "none"}, "notes_on_the_results": {"notes": ["At Sr and Rh, a coarser mesh of k-points may change the gradient by up to a quarter, or by 0.04 × 10²¹ V/m² where it is small.", "Where the asymmetry is near 1, Vzz's sign and axis say little."]}, "run_times": {"this_property": ["r²SCAN single point with electric field gradients, 2 runs (8 atoms): 12 s (1,536 k-points) and 22 s (2,880 k-points) on 16 vCPUs (AMD EPYC)."]}}